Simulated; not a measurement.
{"material": "amorphous Al₅₄Hf₃₂Ta₁₄ oxide", "nominal_atomic_percent": {"Al": 19.29, "Hf": 11.43, "O": 64.29, "Ta": 5.0}, "how_its_cells_were_made": "The learned potential PET-MAD-S 1.6 cooled 6 melts of about 99 atoms (starting temperature 4000 to 4400 K) at 89 to 96 K/ps, with its pressure corrected to DFT's, to 45% of their starting temperature, and then to 300 K in a few ps. VASP, in r²SCAN+rVV10 without spin, then relaxed each glass's atoms and volume at 0 K. Springs kept the hot anions from pairing. So fast a quench leaves more disorder than a real glass has, and the composition may really crystallise or unmix.", "cell": "Number 2 of 6. One cell's values scatter about the glass's.", "atoms_in_the_cell": {"Al": 19, "Hf": 11, "O": 63, "Ta": 5}, "structure": {"method": "A learned potential's quench, last relaxed in r²SCAN+rVV10 by our DFT code.", "cubic_cell_side_angstrom": 10.752, "positions_angstrom": {"Al": [[3.42, 4.36, 6.58], [3.18, 10.44, 3.23], [4.44, 2.59, 3.71], [1.55, 1.66, 4.62], [8.9, 8.11, 3.3], [0.16, 5.6, 1.21], [1.32, 1.98, 7.64], [5.39, 0.08, 7.2], [3.35, 7.65, 2.9], [1.24, 2.88, 10.6], [10.11, 4.54, 9.29], [0.84, 7.66, 4.79], [10.54, 0.6, 9.87], [8.75, 5.75, 5.53], [5.58, 0.11, 10.31], [9.83, 2.51, 4.95], [8.4, 10.18, 5.78], [0.35, 1.16, 1.95], [2.61, 9.91, 6.19]], "Hf": [[9.12, 7.71, 8.16], [6.89, 5.29, 8.46], [8.04, 1.55, 7.68], [0.54, 5.05, 6.74], [3.63, 1.87, 1.12], [4.57, 2.74, 8.84], [8.02, 10.61, 2.22], [7.32, 2.8, 0.13], [5.04, 5.32, 0.98], [2.62, 10.38, 9.34], [2.71, 4.87, 3.54]], "O": [[10.38, 6.08, 8.4], [1.99, 0.23, 7.49], [2.64, 5.63, 7.69], [1.65, 10.56, 2.26], [4.11, 9.05, 3.43], [5.69, 1.87, 7.0], [0.34, 3.55, 8.18], [5.4, 1.94, 0.1], [0.64, 2.17, 6.01], [4.22, 3.63, 2.21], [6.05, 2.29, 4.37], [0.08, 1.67, 3.63], [0.48, 4.49, 10.62], [2.7, 2.78, 4.03], [8.22, 9.63, 4.09], [1.38, 1.47, 9.42], [4.25, 1.04, 2.83], [7.12, 10.54, 6.99], [2.47, 0.21, 4.77], [8.78, 1.23, 5.69], [1.71, 2.27, 1.43], [8.78, 8.99, 9.7], [6.74, 4.24, 1.68], [0.79, 9.92, 10.37], [3.12, 3.1, 10.2], [8.0, 6.33, 7.01], [3.74, 0.01, 0.24], [4.16, 6.12, 2.6], [9.76, 0.97, 8.37], [10.45, 6.57, 5.66], [5.09, 4.32, 7.41], [7.18, 1.31, 9.46], [8.21, 8.48, 1.73], [8.48, 6.51, 3.89], [4.47, 4.16, 5.06], [1.52, 8.62, 5.99], [8.45, 4.07, 9.64], [9.74, 4.2, 5.75], [2.24, 6.86, 4.03], [2.31, 8.15, 1.56], [9.95, 10.46, 1.73], [5.33, 6.67, 8.35], [2.85, 8.47, 8.96], [2.97, 2.85, 7.48], [10.68, 8.27, 3.31], [2.02, 4.73, 5.5], [1.22, 4.98, 2.4], [9.24, 8.94, 6.65], [9.27, 5.24, 1.67], [7.74, 6.8, 9.49], [4.56, 0.6, 8.77], [6.12, 6.92, 0.73], [7.85, 1.71, 1.65], [3.55, 5.94, 10.5], [5.93, 9.21, 9.6], [5.82, 4.19, 9.91], [7.54, 3.55, 7.27], [4.29, 9.75, 6.53], [8.88, 3.25, 3.56], [7.24, 4.76, 4.91], [6.61, 10.17, 0.9], [10.35, 1.84, 0.35], [0.01, 7.28, 0.7]], "Ta": [[3.59, 6.77, 8.86], [8.07, 4.72, 2.94], [6.15, 3.45, 5.81], [7.2, 8.36, 10.69], [0.65, 8.9, 1.39]]}}, "density": {"method": "The volume that VASP's r²SCAN+rVV10 gave after the learned potential's quench.", "known_error": "It was 4% from the measured density (root mean square) in 45 oxide glasses and dense films.", "g_per_cm3": 5.86}, "thermal_conductivity": {"method": "Calculated by the harmonic theory of Allen and Feldman, in r²SCAN+rVV10 without spin, by our plane-wave PAW DFT code. That relaxed the cell's atoms again at its volume, to 0.003 eV/Å, and found its force constants by perturbation theory, at 500 eV and Γ. They were interpolated to 4×4×4 wavevectors, with the long-ranged forces of the Born charges. A mode's diffusivity sums its couplings to the others by the heat flux, and we gave that sum's delta function a Gaussian's standard deviation of 1.3 meV, which is four spacings of the lower half of the modes. The modes have Bose–Einstein statistics, and the structure is frozen at every temperature. Anharmonicity, the long free paths of sound waves, any electrons' heat and a film's interfaces are left out.", "known_error": "It usually reads low, and it failed its check on films. For about 55 bulk oxide glasses at room temperature, it gave a median 0.8 of the measured value, and 0.65 to 1.1 for eight in ten. About a quarter of those were measured as diffusivities, which we multiplied by our own heat capacities. For 19 oxide and nitride films the median was 0.8 too, but that range was 0.5 to 1.6, and it predicted the changes between one laboratory's films no better than assuming none. In–Zn and In–Ga–Zn oxides read 0.45 to 0.75, and no oxide of Hf or Zr could be checked. Other temperatures are nearly unchecked, and the cold values can be much lower still, as Si₃N₄'s was at 100 K.", "at_300_k_w_per_m_k": 0.785, "along_x_y_and_z_at_300_k_w_per_m_k": [0.712, 0.82, 0.822], "by_temperature_w_per_m_k": {"100 K": 0.347, "150 K": 0.501, "200 K": 0.622, "250 K": 0.715, "300 K": 0.785, "400 K": 0.877, "500 K": 0.932, "600 K": 0.966}}, "dielectric_response": {"method": "Perturbation theory in r²SCAN+rVV10 by our DFT code, on a shifted 2×2×2 mesh, with the ions' part from the harmonic modes at Γ. One soft mode can dominate that part in a cell.", "known_error": "These weren't themselves checked against measurements. In 356 oxide cells both constants were a median 2% above those of a method in VASP, whose static constant erred by about 25% against measured oxides. That one was 1.6 to 1.8 times too high for five of nine films with much La or Zr, and only 0.4 to 0.6 of the four highest measured constants, those of Nb₂O₅, SrTa₂O₆, LaLuO₃ and a bismuth borate.", "electronic_dielectric_constant": 3.37, "static_dielectric_constant": 10.6, "mean_born_charges_e": {"Al": 2.89, "Hf": 4.69, "O": -2.09, "Ta": 5.06}}, "run_times": ["r²SCAN+rVV10 relaxation, perturbation theory with a field and Allen–Feldman sums in our DFT code (98 atoms): 508 s on 16 vCPUs (AMD EPYC)."]}